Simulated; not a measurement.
{"material": "amorphous Mg₀.₇Hf₀.₃O₁.₃ on monolayer MoS₂", "family": "amorphous insulators on monolayer channels", "design": {"channel": "MoS2", "host": "Mg", "guest": "Hf", "share": 0.3, "nitrogen": 0}, "what": "one periodic stack of amorphous Mg₀.₇Hf₀.₃O₁.₃ and monolayer MoS₂, with two interfaces", "formula": "Hf17Mg39Mo12H8O77S24", "method": "A stack is periodic, with one perfect trigonal prismatic sheet of 12 formula units between the two faces of a film of the insulator. The film was melted and quenched alone by the learned potential PET-MAD, with every mass set to 25 u, and four hydrogens on each face, which extra anions balance (two H₂O in an oxide). Restraints kept it within 21 Å, the anions apart, and each hydrogen on an anion near its face. That potential, with D3's dispersion, laid the sheet on the film and set the stack's height. Then r²SCAN+rVV10 relaxed its atoms for up to about eight steps at Γ, and r²SCAN at one other k-point lined up the sheet and the film's middle by the potentials at their atoms. The insulator's edges are medians over 6 cells of the glass alone, which PET-MAD quenched and r²SCAN relaxed. They are from PBE0 with 1/ε∞ of exact exchange, in one snapshot of PET-MAD's zero-point and 300 K vibrations. The sheet is cut from the 2H crystal, as r²SCAN+rVV10 relaxes that. Its edges are the free sheet's in HSE06, each moved as spin–orbit coupling moves r²SCAN's. The code is our DFT code, but for the crystal, the spin–orbit shifts and the glass's ε∞, which are VASP's.", "check_against_measurements": {"summary": "This method failed its check, against 20 barriers for holes by photoemission on MoS₂ and WS₂ of one or more layers. A change of insulator was 1.31 eV off (root mean square), where 0.5 was allowed and predicting no change gives 1.28. The values were 1.0 eV off, and the worst, one each of TiO₂ and ZnO, 2.5 eV. Three changes of channel on silica were 0.95 eV off, against 0.57. Six conduction edges by internal photoemission were from 0.4 eV too low to 1.4 eV too high. These figures are from before hydrogen was tethered to the anions in the melt. The channel's gap, which the barrier for electrons subtracts, is unchecked, as are the density, the permittivity and the bonds.", "properties": {}}, "caveats": ["The barriers rest on the dipoles of the film's faces, which the potential and the assumed amount of hydrogen set, and the standard errors leave that out. The potential feels no long-range field, and nothing keeps a film unpolarised. So a stack's barriers are for the film's middle, between faces whose own can differ by 2 eV. An insulator that is grown on a sheet may meet it quite differently, and its screening of the sheet's gap isn't included.", "A stack has a gap if r²SCAN gives it over 0.3 eV at its one k-point. The others are averaged in, and the mean is unsound if they are the majority.", "By our own rule, a cell is partly crystallised if its cations' strongest Bragg peak is over half a perfect crystal's. Glassy ones have 0.15 to 0.4 of it, and some lie between.", "The hybrid's gaps of these glasses can miss those of real films by about 2 eV either way. Silica's is 9.9 eV against a measured 8.9 (Afanas'ev and Stesmans, 2000).", "The quick quench leaves defects in some films, such as molecules of water, or silicon with under four anions."], "this_stack": {"electron_barrier_ev": 3.0, "hole_barrier_ev": 0.909, "r2scan_gap_at_one_k_point_ev": 1.407}, "mean_of_all_stacks": {"electron_barrier_ev": 3.022, "hole_barrier_ev": 0.886, "percent_with_a_gap": 100.0}, "partly_crystallised": false, "strongest_bragg_peak_of_the_cations": 0.238, "closest_pair_across_without_hydrogen": {"atoms": "S–O", "angstrom": 2.78}, "hydrogens_on_no_anion": 0, "oxygens_with_two_or_more_hydrogens": 0, "quench_ps": 15.0, "structure_from_learned_potential": {"lattice_angstrom": [[11.0, 0.0, 0.0], [-5.5, 9.526, 0.0], [0.0, 0.0, 23.81]], "sites_fractional": [["Mo", 0.1669, 0.6946, 0.0657], ["S", 0.8297, 0.3601, 0.9992], ["S", 0.8315, 0.3623, 0.1296], ["Mo", 0.3322, 0.03, 0.0672], ["S", 0.9997, 0.6959, 0.0004], ["S", 0.9974, 0.6919, 0.1289], ["Mo", 0.1661, 0.1961, 0.0646], ["S", 0.8312, 0.8615, 0.0005], ["S", 0.8327, 0.8632, 0.1314], ["Mo", 0.3319, 0.5284, 0.066], ["S", 0.9979, 0.1937, 0.9992], ["S", 0.9998, 0.1949, 0.1293], ["Mo", 0.4992, 0.8623, 0.0677], ["S", 0.1669, 0.5292, 0.9997], ["S", 0.1645, 0.5271, 0.1306], ["Mo", 0.498, 0.3615, 0.0657], ["S", 0.1671, 0.0291, 0.0003], ["S", 0.1651, 0.0319, 0.1309], ["Mo", 0.665, 0.6959, 0.0667], ["S", 0.3335, 0.3639, 0.9999], ["S", 0.3312, 0.3618, 0.1307], ["Mo", 0.8317, 0.0283, 0.0654], ["S", 0.498, 0.6971, 0.0021], ["S", 0.4976, 0.694, 0.1323], ["Mo", 0.6635, 0.1942, 0.0655], ["S", 0.3353, 0.8654, 0.0032], ["S", 0.3304, 0.8614, 0.1324], ["Mo", 0.8302, 0.5271, 0.0646], ["S", 0.4964, 0.1937, 0.0008], ["S", 0.4993, 0.1969, 0.1319], ["Mo", 0.9991, 0.8634, 0.0655], ["S", 0.6644, 0.5296, 0.0011], ["S", 0.6661, 0.5285, 0.131], ["Mo", 0.9988, 0.3611, 0.0643], ["S", 0.6633, 0.0266, 0.001], ["S", 0.6673, 0.0311, 0.1315], ["Mg", 0.3415, 0.996, 0.3168], ["O", 0.3126, 0.2956, 0.8421], ["Mg", 0.1076, 0.0278, 0.2775], ["Mg", 0.6118, 0.7774, 0.8235], ["O", 0.6669, 0.6104, 0.5679], ["Hf", 0.8635, 0.4295, 0.3738], ["Hf", 0.9598, 0.8131, 0.3977], ["O", 0.6563, 0.367, 0.3617], ["O", 0.0986, 0.6751, 0.632], ["Hf", 0.0212, 0.6315, 0.5015], ["O", 0.4345, 0.5716, 0.8047], ["Mg", 0.0778, 0.2923, 0.5744], ["O", 0.7147, 0.9779, 0.2676], ["O", 0.9022, 0.4448, 0.4546], ["O", 0.8482, 0.2471, 0.3452], ["Hf", 0.3981, 0.6973, 0.4972], ["O", 0.048, 0.847, 0.2399], ["Mg", 0.9153, 0.7281, 0.8157], ["Mg", 0.5121, 0.9035, 0.2934], ["Mg", 0.5008, 0.8326, 0.6481], ["O", 0.5606, 0.5666, 0.3973], ["O", 0.3665, 0.0493, 0.8411], ["Mg", 0.229, 0.3998, 0.8094], ["Hf", 0.4553, 0.5367, 0.6032], ["O", 0.4144, 0.5104, 0.5063], ["O", 0.4252, 0.3414, 0.6039], ["Mg", 0.7417, 0.3956, 0.8498], ["O", 0.5417, 0.1015, 0.2839], ["O", 0.7365, 0.469, 0.6691], ["Mg", 0.6934, 0.5747, 0.3371], ["O", 0.9209, 0.5788, 0.8655], ["O", 0.6001, 0.9213, 0.3663], ["Mg", 0.6425, 0.4164, 0.5896], ["O", 0.2401, 0.7611, 0.8832], ["O", 0.6363, 0.1791, 0.4675], ["Mg", 0.2188, 0.0982, 0.8216], ["O", 0.4454, 0.7165, 0.5796], ["O", 0.3083, 0.1514, 0.2985], ["O", 0.2101, 0.0193, 0.642], ["Mg", 0.8157, 0.0074, 0.3497], ["O", 0.2187, 0.6528, 0.7916], ["O", 0.6026, 0.6516, 0.8881], ["Mg", 0.1047, 0.0428, 0.5756], ["O", 0.1153, 0.7446, 0.4295], ["O", 0.2343, 0.3755, 0.7246], ["O", 0.2719, 0.8974, 0.7347], ["O", 0.8626, 0.4963, 0.556], ["O", 0.2983, 0.8034, 0.3088], ["O", 0.9903, 0.708, 0.7441], ["O", 0.5196, 0.88, 0.7877], ["O", 0.9066, 0.2994, 0.6099], ["Hf", 0.5024, 0.0568, 0.5412], ["O", 0.3515, 0.6356, 0.4138], ["O", 0.8943, 0.9411, 0.5651], ["Mg", 0.7422, 0.6674, 0.7104], ["O", 0.5463, 0.6145, 0.6767], ["O", 0.9619, 0.2539, 0.5053], ["Mg", 0.54, 0.0147, 0.4169], ["O", 0.0276, 0.9326, 0.8285], ["Mg", 0.9139, 0.4799, 0.6368], ["Mg", 0.7153, 0.1377, 0.6317], ["Hf", 0.2554, 0.2278, 0.6828], ["O", 0.3883, 0.0578, 0.3984], ["O", 0.0972, 0.0043, 0.4372], ["O", 0.5729, 0.3831, 0.4956], ["O", 0.8555, 0.0224, 0.4356], ["O", 0.244, 0.448, 0.6106], ["O", 0.6962, 0.0614, 0.5503], ["Hf", 0.6424, 0.3242, 0.7301], ["O", 0.325, 0.6889, 0.6838], ["Mg", 0.2225, 0.6794, 0.3749], ["O", 0.0608, 0.5179, 0.3366], ["O", 0.6485, 0.4631, 0.7888], ["Mg", 0.5137, 0.2698, 0.2937], ["O", 0.7631, 0.7605, 0.7847], ["O", 0.7831, 0.0071, 0.8204], ["Mg", 0.8689, 0.7583, 0.5545], ["Mg", 0.5266, 0.2618, 0.4276], ["Mg", 0.0333, 0.3043, 0.6891], ["O", 0.421, 0.8915, 0.4822], ["Mg", 0.8714, 0.992, 0.644], ["Mg", 0.8912, 0.2257, 0.8116], ["O", 0.0584, 0.3764, 0.8431], ["O", 0.9007, 0.871, 0.6931], ["Hf", 0.6251, 0.5782, 0.4827], ["Mg", 0.684, 0.0422, 0.7468], ["O", 0.3416, 0.0852, 0.5224], ["Hf", 0.0628, 0.3246, 0.3177], ["O", 0.7926, 0.8039, 0.3594], ["O", 0.0731, 0.8201, 0.5401], ["O", 0.1233, 0.3314, 0.4034], ["O", 0.2756, 0.4316, 0.3137], ["Mg", 0.2453, 0.9441, 0.4624], ["O", 0.1159, 0.9076, 0.3407], ["Mg", 0.236, 0.6182, 0.6084], ["Hf", 0.5095, 0.4532, 0.8478], ["O", 0.0172, 0.1214, 0.3174], ["Hf", 0.3433, 0.8627, 0.8077], ["O", 0.6122, 0.7715, 0.4794], ["Hf", 0.8061, 0.2885, 0.5238], ["O", 0.9079, 0.1472, 0.7363], ["Hf", 0.1308, 0.6544, 0.7183], ["Hf", 0.3409, 0.4497, 0.3909], ["O", 0.1907, 0.6221, 0.5247], ["Mg", 0.7436, 0.1725, 0.2718], ["O", 0.5751, 0.466, 0.2745], ["O", 0.5908, 0.3682, 0.8961], ["Mg", 0.2081, 0.8639, 0.6005], ["Hf", 0.0483, 0.1666, 0.4557], ["O", 0.8451, 0.6897, 0.4706], ["O", 0.1425, 0.092, 0.744], ["O", 0.0, 0.4563, 0.7069], ["Mg", 0.4016, 0.0512, 0.6811], ["O", 0.6355, 0.2379, 0.5822], ["O", 0.7399, 0.2689, 0.7933], ["O", 0.4131, 0.9437, 0.6123], ["Mg", 0.0934, 0.9045, 0.7098], ["O", 0.3426, 0.2817, 0.423], ["Mg", 0.3895, 0.5818, 0.7275], ["O", 0.6902, 0.9637, 0.6674], ["Mg", 0.0782, 0.7334, 0.2959], ["Mg", 0.3648, 0.2823, 0.5188], ["O", 0.0708, 0.1676, 0.6376], ["O", 0.9423, 0.3009, 0.2448], ["Mg", 0.2409, 0.111, 0.3773], ["Mg", 0.765, 0.9548, 0.5107], ["Hf", 0.9117, 0.9706, 0.7729], ["O", 0.4338, 0.2364, 0.714], ["Mg", 0.1027, 0.5647, 0.858], ["O", 0.8953, 0.6267, 0.3471], ["O", 0.6058, 0.138, 0.6982], ["O", 0.1625, 0.2026, 0.5262], ["Mg", 0.6148, 0.7705, 0.3969], ["H", 0.7523, 0.9562, 0.2351], ["H", 0.0253, 0.8249, 0.2011], ["H", 0.5122, 0.484, 0.253], ["H", 0.9756, 0.3156, 0.2067], ["H", 0.9212, 0.6052, 0.9043], ["H", 0.6639, 0.6731, 0.9198], ["H", 0.2536, 0.8123, 0.9175], ["H", 0.4393, 0.1223, 0.8638]]}, "structure_after_r2scan": {"lattice_angstrom": [[11.0, 0.0, 0.0], [-5.5, 9.526, 0.0], [0.0, 0.0, 23.81]], "sites_fractional": [["Mo", 0.1059, 0.7007, 0.0631], ["S", 0.7711, 0.3663, 0.9966], ["S", 0.7722, 0.366, 0.1285], ["Mo", 0.2728, 0.0359, 0.0644], ["S", 0.9383, 0.7001, 0.9974], ["S", 0.9369, 0.6988, 0.127], ["Mo", 0.1059, 0.2014, 0.0615], ["S", 0.7719, 0.8665, 0.9971], ["S", 0.7732, 0.8686, 0.1283], ["Mo", 0.273, 0.5346, 0.0626], ["S", 0.9384, 0.2007, 0.9958], ["S", 0.9389, 0.1991, 0.1266], ["Mo", 0.4395, 0.8675, 0.0636], ["S", 0.106, 0.5346, 0.9968], ["S", 0.1058, 0.5336, 0.1281], ["Mo", 0.4387, 0.3669, 0.0633], ["S", 0.1073, 0.0344, 0.9969], ["S", 0.1048, 0.0367, 0.1284], ["Mo", 0.6055, 0.7002, 0.0637], ["S", 0.274, 0.3688, 0.9965], ["S", 0.2708, 0.367, 0.1282], ["Mo", 0.7719, 0.0339, 0.0619], ["S", 0.4404, 0.7017, 0.9974], ["S", 0.4386, 0.7001, 0.1291], ["Mo", 0.6051, 0.2005, 0.0627], ["S", 0.2734, 0.871, 0.9998], ["S", 0.2725, 0.8673, 0.1294], ["Mo", 0.7705, 0.5316, 0.0628], ["S", 0.4384, 0.201, 0.9973], ["S", 0.4404, 0.2019, 0.1295], ["Mo", 0.9392, 0.8684, 0.0626], ["S", 0.6047, 0.5321, 0.9986], ["S", 0.6051, 0.5331, 0.1291], ["Mo", 0.9386, 0.3668, 0.0623], ["S", 0.6041, 0.0334, 0.9969], ["S", 0.607, 0.0348, 0.1284], ["Mg", 0.3565, 0.9957, 0.3175], ["O", 0.3283, 0.2934, 0.8447], ["Mg", 0.1253, 0.0292, 0.2783], ["Mg", 0.6303, 0.7837, 0.8239], ["O", 0.6793, 0.6073, 0.5686], ["Hf", 0.8807, 0.4275, 0.3751], ["Hf", 0.977, 0.8143, 0.3988], ["O", 0.6737, 0.3667, 0.3631], ["O", 0.1118, 0.6726, 0.6334], ["Hf", 0.0366, 0.6304, 0.5023], ["O", 0.4443, 0.5687, 0.8063], ["Mg", 0.0911, 0.2881, 0.5749], ["O", 0.7291, 0.9825, 0.2655], ["O", 0.9177, 0.4435, 0.4558], ["O", 0.8649, 0.2432, 0.3479], ["Hf", 0.4119, 0.6939, 0.4979], ["O", 0.0753, 0.8513, 0.238], ["Mg", 0.9317, 0.7281, 0.8166], ["Mg", 0.5285, 0.9045, 0.2944], ["Mg", 0.5149, 0.8289, 0.6492], ["O", 0.5778, 0.5675, 0.3968], ["O", 0.3754, 0.038, 0.8432], ["Mg", 0.2384, 0.3926, 0.8103], ["Hf", 0.4687, 0.5332, 0.6039], ["O", 0.4279, 0.5062, 0.5063], ["O", 0.4366, 0.3365, 0.6057], ["Mg", 0.7511, 0.3976, 0.8523], ["O", 0.5577, 0.1023, 0.2843], ["O", 0.7481, 0.4662, 0.6711], ["Mg", 0.7149, 0.576, 0.3373], ["O", 0.9352, 0.5779, 0.8667], ["O", 0.6168, 0.9192, 0.3666], ["Mg", 0.6552, 0.4132, 0.5904], ["O", 0.2584, 0.7546, 0.8843], ["O", 0.652, 0.1766, 0.4684], ["Mg", 0.2354, 0.0959, 0.8217], ["O", 0.4588, 0.7126, 0.5806], ["O", 0.3263, 0.1541, 0.2994], ["O", 0.225, 0.0167, 0.6428], ["Mg", 0.8333, 0.0098, 0.3488], ["O", 0.2304, 0.6455, 0.792], ["O", 0.6105, 0.6596, 0.8897], ["Mg", 0.1213, 0.0361, 0.574], ["O", 0.1304, 0.7445, 0.4304], ["O", 0.2476, 0.3712, 0.7256], ["O", 0.2855, 0.8938, 0.7357], ["O", 0.8772, 0.4968, 0.5571], ["O", 0.3146, 0.8027, 0.3091], ["O", 0.0055, 0.7069, 0.7458], ["O", 0.5327, 0.876, 0.7862], ["O", 0.9207, 0.2975, 0.6102], ["Hf", 0.5173, 0.0539, 0.5424], ["O", 0.3592, 0.6285, 0.4159], ["O", 0.9094, 0.9371, 0.5648], ["Mg", 0.7544, 0.6659, 0.7108], ["O", 0.5579, 0.6105, 0.6779], ["O", 0.9717, 0.2466, 0.5055], ["Mg", 0.5561, 0.0121, 0.418], ["O", 0.042, 0.9321, 0.8311], ["Mg", 0.9256, 0.4765, 0.6374], ["Mg", 0.7297, 0.1356, 0.6324], ["Hf", 0.2695, 0.2249, 0.6824], ["O", 0.4054, 0.056, 0.3989], ["O", 0.1158, 0.0042, 0.4379], ["O", 0.5895, 0.3812, 0.4975], ["O", 0.8687, 0.0108, 0.4354], ["O", 0.2569, 0.4442, 0.6114], ["O", 0.7096, 0.0573, 0.5515], ["Hf", 0.6544, 0.3211, 0.7318], ["O", 0.337, 0.6854, 0.6849], ["Mg", 0.2381, 0.68, 0.3763], ["O", 0.0784, 0.5146, 0.3394], ["O", 0.6549, 0.4565, 0.7917], ["Mg", 0.5325, 0.2716, 0.2956], ["O", 0.7774, 0.7575, 0.7863], ["O", 0.7946, 0.0023, 0.8221], ["Mg", 0.8818, 0.7529, 0.5552], ["Mg", 0.5449, 0.2606, 0.4291], ["Mg", 0.0469, 0.301, 0.6899], ["O", 0.4355, 0.8886, 0.4828], ["Mg", 0.886, 0.9876, 0.6431], ["Mg", 0.901, 0.2233, 0.8139], ["O", 0.0707, 0.3714, 0.8467], ["O", 0.9145, 0.8697, 0.6947], ["Hf", 0.6389, 0.5748, 0.4832], ["Mg", 0.6988, 0.0383, 0.7466], ["O", 0.3551, 0.0813, 0.524], ["Hf", 0.0815, 0.3258, 0.3187], ["O", 0.8122, 0.8033, 0.3571], ["O", 0.0873, 0.8184, 0.5413], ["O", 0.1379, 0.3212, 0.4032], ["O", 0.2929, 0.4305, 0.3151], ["Mg", 0.2635, 0.9421, 0.4632], ["O", 0.1332, 0.9088, 0.3407], ["Mg", 0.2498, 0.6147, 0.6092], ["Hf", 0.521, 0.4581, 0.8488], ["O", 0.0292, 0.1211, 0.3131], ["Hf", 0.3561, 0.8548, 0.8068], ["O", 0.6256, 0.7678, 0.4805], ["Hf", 0.82, 0.2873, 0.5245], ["O", 0.9238, 0.1477, 0.7394], ["Hf", 0.1413, 0.6484, 0.7188], ["Hf", 0.3573, 0.4487, 0.3927], ["O", 0.2047, 0.621, 0.5261], ["Mg", 0.76, 0.1764, 0.2747], ["O", 0.6199, 0.4679, 0.2697], ["O", 0.6129, 0.3902, 0.9031], ["Mg", 0.224, 0.8611, 0.6014], ["Hf", 0.059, 0.1605, 0.4571], ["O", 0.8588, 0.6889, 0.4704], ["O", 0.1561, 0.0887, 0.7449], ["O", 0.0097, 0.4505, 0.7082], ["Mg", 0.4163, 0.0484, 0.6822], ["O", 0.6498, 0.2357, 0.5831], ["O", 0.7502, 0.2683, 0.7974], ["O", 0.4294, 0.9418, 0.6138], ["Mg", 0.1078, 0.9019, 0.7102], ["O", 0.366, 0.2837, 0.4239], ["Mg", 0.4009, 0.5776, 0.7283], ["O", 0.7061, 0.9615, 0.6683], ["Mg", 0.0953, 0.7351, 0.2968], ["Mg", 0.3795, 0.2795, 0.5193], ["O", 0.0836, 0.1635, 0.6385], ["O", 0.9543, 0.3143, 0.2471], ["Mg", 0.2612, 0.1134, 0.3791], ["Mg", 0.7773, 0.9503, 0.5118], ["Hf", 0.928, 0.9706, 0.774], ["O", 0.4466, 0.2321, 0.716], ["Mg", 0.1144, 0.561, 0.8586], ["O", 0.9157, 0.6264, 0.3483], ["O", 0.6225, 0.1378, 0.6997], ["O", 0.1765, 0.1994, 0.5264], ["Mg", 0.6426, 0.7755, 0.3985], ["H", 0.7719, 0.9617, 0.2347], ["H", 0.0336, 0.8196, 0.2017], ["H", 0.583, 0.4963, 0.2392], ["H", 0.9892, 0.3462, 0.2099], ["H", 0.9318, 0.6056, 0.9051], ["H", 0.687, 0.6861, 0.9154], ["H", 0.2589, 0.8151, 0.9136], ["H", 0.4532, 0.1105, 0.864]]}, "definitions": "The barrier for holes is the channel's valence edge less the insulator's, and that for electrons is the insulator's conduction edge less the channel's. By our own rule, the glass's valence edge passes over one filled level for every 20 anions, which in oxides usually puts it 0.2 to 0.7 eV under the highest, and with nitrogen can put it further. Its conduction edge passes over up to as many empty levels that are spread over fewer than ten atoms.", "run_times": ["r²SCAN and HSE06 on the channel in our DFT code, 2 runs (3 to 12 atoms): 8 to 30 s each on 16 vCPUs (AMD EPYC, Intel Xeon).", "melt, quench and vibrations of the glass with PET-MAD, 6 runs (115 atoms): 2,476 to 5,601 s each on 4 vCPUs (AMD EPYC).", "r²SCAN relaxation of the glass in our DFT code, 6 runs (115 atoms): 113 to 581 s each on 16 vCPUs (AMD EPYC, Intel Xeon).", "levels of the glass in our DFT code, once with HSE06 and twice with dielectric-dependent PBE0, 6 runs (115 atoms): 352 to 670 s each on 16 vCPUs (AMD EPYC, Intel Xeon).", "melt and quench of the film with PET-MAD, 16 runs (141 atoms): 2,370 to 2,700 s each on 4 vCPUs (AMD EPYC).", "relaxation of the sheet on the film with PET-MAD and D3, 16 runs (177 atoms): 572 to 743 s each on 4 vCPUs (AMD EPYC).", "r²SCAN+rVV10 relaxation of the stack in our DFT code, 16 runs (177 atoms): 87 to 175 s each on 16 vCPUs (AMD EPYC, Intel Xeon)."]}